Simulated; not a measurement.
{"formula": "MgHf3Ir4", "space_group": "R-3m", "property": "plasma frequency and Fermi velocity", "method": {"name": "r²SCAN", "program": "The DFT code and BoltzTraP2 26.3.1", "known_error": "In our tests on 28 metals, its plasma frequencies missed the measured ones by 13% in the median and were mostly too high, most of all in the magnets Fe and FeSn, at 1.7 and 2.6 times the measured."}, "notes": ["BoltzTraP2 interpolated the bands from 1030 irreducible k-points. The sums over the Fermi surface are at 300 K, without spin–orbit coupling. The plasma frequency is Drude's, unscreened. All electrons are taken to have one mean free path λ, which isn't calculated. Correlations that make electrons heavier are left out.", "These are the figures of the magnetic order that is given, and can change much with that order.", "The remaining notes are on the crystal's structure and ground state.", "The magnetic orders were compared without spin–orbit coupling, which is strong on Ir, and can change which is lowest."], "caution": "The crystal's structure or ground state is in some doubt; see the notes after the results.", "structure": {"cell": {"a": 4.578, "c": 22.417}, "sites": [["Mg", "3a", 0, 0, 0], ["Hf", "3b", 0, 0, 0.5], ["Hf", "6c", 0, 0, 0.2545], ["Ir", "6c", 0, 0, 0.1282], ["Ir", "6c", 0, 0, 0.3782]], "relaxed_in": "r²SCAN", "starting_structure": "a calculated one from the Alexandria database"}, "values": {"plasma_frequency_eV": 4.96, "rms_fermi_velocity_1e5_m_per_s": 4.82, "resistivity_times_mean_free_path_1e-16_ohm_m2": 11.0, "lowest_plasma_frequency_eV": 4.75, "highest_plasma_frequency_eV": 5.06, "resistivity_times_mean_free_path_along_best_axis_1e-16_ohm_m2": 10.7, "resistivity_times_mean_free_path_along_worst_axis_1e-16_ohm_m2": 11.8, "spin_polarisation_of_current_percent": 47}, "ground_state": {"method": "r²SCAN", "program": "dft", "energy_above_hull_meV_per_atom": 55, "magnetic_order": "ferromagnetic", "kind_of_order_is_decided_in_this_method": false}, "notes_on_the_results": {"notes": ["The plasma frequency is 5.06 eV in the ab plane and 4.75 along c, with a root mean square of 4.96.", "The resistivity times λ is 10.7 × 10⁻¹⁶ Ω m² in the ab plane and 11.8 along c, with a harmonic mean of 11.0.", "The mean plasma frequency is 4.24 eV for the majority spin and 2.56 eV for the minority spin, which add in squares. In these sums the two spins have 0.28 and 0.40 states per eV and atom, with root-mean-square velocities of 6.42 and 3.25 × 10⁵ m/s. With one relaxation time, the current's spin polarisation is 47%, in favour of the majority spin.", "The remaining notes are on the crystal's structure and ground state.", "The magnetic order is undecided, since the lowest states are too close to rank with confidence. DFT often gives a metal weak moments that the real one lacks, so this one's may not be real."]}, "run_times": {"this_property": ["r²SCAN single point with band energies, 8 runs (8 atoms, 864 k-points, spin-polarised): from 20 s (bands at 144 k-points) to 43 s (bands at 515 k-points) on 16 vCPUs (AMD EPYC), summing to 4.3 min.", "BoltzTraP2, band interpolation and Boltzmann transport, 4 runs (8 atoms, 11 bands): from 7 s (58 irreducible k-points) to 13 s (1,030 irreducible k-points) on 4 vCPUs (AMD EPYC), summing to 37 s.", "Together these used 71 vCPU-minutes."]}}